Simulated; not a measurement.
{"formula": "LiVO(CO3)", "space_group": "P2_1/c", "property": "Bader charges", "method": {"name": "r²SCAN+U (U = 1 eV on V), with Bader's analysis of the density", "program": "our DFT code", "known_error": "In our tests on over 100 crystals, our DFT code's and VASP's mean charges of an element differed by 0.01 e in the median, and by about 0.3 e at most, in perchlorates, where our DFT code's match a calculation with all the electrons."}, "notes": ["Sites are numbered by element in the order of the structure's list, and are given only where an element's atoms differ by 0.05 e or more.", "A Bader charge is not an oxidation state: in a salt it's usually smaller, and in an alloy it also counts how the atoms share the space.", "Our own script averages the atoms' charges, and gives any maximum of the density on a bond between two like atoms of a non-metal or metalloid to those atoms.", "The remaining notes are on the crystal's structure and ground state.", "In our tests on oxides, the gap in r²SCAN with a U missed measured ones by 0.5 eV on average, and was about as often too wide as too narrow.", "r²SCAN+U can choose the wrong magnetic order, or give one to a crystal that really has none."], "caution": "The crystal's structure or ground state is in some doubt; see the notes after the results.", "structure": {"cell": {"a": 3.118, "b": 9.261, "c": 9.24, "beta": 91.61}, "sites": [["Li", "4e", 0.2496, 0.1927, 0.4078], ["V", "4e", 0.2629, 0.5612, 0.3813], ["C", "4e", 0.245, 0.6307, 0.8348], ["O", "4e", 0.2343, 0.5077, 0.7606], ["O", "4e", 0.2403, 0.6288, 0.9689], ["O", "4e", 0.2466, 0.1122, 0.9983], ["O", "4e", 0.2654, 0.7495, 0.7606]], "relaxed_in": "r²SCAN+U (U = 1 eV on V)", "starting_structure": "a calculated one from the Materials Project"}, "values": {"mean_charges_e": {"Li": 0.92, "V": 1.94, "C": 2.35, "O": -1.3}, "charges_of_unlike_sites_e": {"O1": -1.32, "O2": -1.33, "O3": -1.25, "O4": -1.32}, "mean_basin_volumes_Å3": {"Li": 3.1, "V": 8.2, "C": 3.0, "O": 13.1}}, "ground_state": {"method": "r²SCAN+U", "program": "our DFT code", "energy_above_hull_meV_per_atom": 41, "magnetic_order": "ferromagnetic", "kind_of_order_is_decided_in_this_method": false}, "notes_on_the_results": {"notes": ["The remaining notes are on the crystal's structure and ground state.", "The magnetic order is undecided, since the lowest states are too close to rank with confidence.", "The gap depends on the order: in r²SCAN+U and on the same k-points, another state, with opposed spins and no net moment, has a gap that is 0.06 eV wider."]}, "run_times": {"this_property": ["Our DFT code, r²SCAN+U single point with Bader charges (28 atoms, 144 k-points, spin-polarised): 73 s on 16 vCPUs (Intel Xeon)."]}}